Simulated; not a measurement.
{"formula": "AgCuGa2Se4", "space_group": "I-4", "property": "point defect", "of": {"defect": "Mg on Ga's site", "site": ["Ga", "2d", 0, 0.5, 0.75]}, "method": {"name": "HSE06 supercell at one k-point, with the atoms held where r²SCAN left them after a search in PBEsol, and corrected for its size", "program": "VASP 6.6.1, with our DFT code for the band gap and the permittivities, and pydefect 0.10.1 for the correction"}, "notes": ["Charges from +1 to −1 were calculated, in a supercell of 48 atoms whose images lie 10.7 Å apart. There, at one mean-value k-point, away from Γ, VASP relaxed nine defect structures with PBEsol, and then, with r²SCAN, the best at each charge that the defect held. A relaxation stops, often at its first step in the second functional, once it is predicted to gain under 4 meV more in the first or 8 meV in the second, and that gain is counted. One that runs out of steps may have up to 50 meV left. The size correction (after Kumagai and Oba) uses a static permittivity of 11.4 to 11.9 by axis. Of two sites it is on the one that is lowest at a charge of −1, by 0.15 eV in PBEsol. Its other charges were started only there, and on another site its levels may differ.", "Only the nearest neighbours are listed, so longer bonds may be left out.", "The remaining notes are on the crystal's structure and ground state.", "r²SCAN puts Cu's and Ag's filled d levels too high, so such a compound's gap is typically 0.6 to 1.1 eV too narrow, and can close."], "caution": "Some of these results are doubtful; see the notes after them.", "values": {"host_band_gap_eV": 1.31, "stable_charges": [0, -1], "transition_levels": [{"charges": "0/-1", "above_valence_band_eV": null, "below_conduction_band_eV": null}]}, "structure": {"cell": {"a": 5.785, "c": 11.144}, "sites": [["Ag", "2a", 0, 0, 0], ["Cu", "2c", 0, 0.5, 0.25], ["Ga", "2b", 0, 0, 0.5], ["Ga", "2d", 0, 0.5, 0.75], ["Se", "8g", 0.2352, 0.2361, 0.3682]], "relaxed_in": "r²SCAN", "starting_structure": "a calculated one from the Materials Project"}, "ground_state": {"method": "r²SCAN", "program": "our DFT code", "energy_above_hull_meV_per_atom": 11, "magnetic_order": "none"}, "notes_on_the_results": {"notes": ["VASP then ran HSE06 on two of the defect's structures and on the perfect cell, with the atoms held. Those are the states that were stable in r²SCAN or might become so, and the hybrid hasn't tested any other charge. The valence-band top is the perfect cell's highest level, moved by r²SCAN's step from its k-point to the true top, and the gap of 1.3 eV is HSE06's by our DFT code.", "A carrier is widely spread in the hybrid. In so small a cell its exchange with itself and the size correction then make its level too deep, so that isn't settled. In our tests such acceptors came out 0.15 to 0.35 eV deeper than measured.", "As the Fermi level rises through the gap, the defect's charge goes from 0 to −1. (0/−1) isn't settled, and came out 0.13 eV above the valence-band top and 1.18 eV below the conduction-band bottom. No positive state was found to be stable in the gap.", "Counting from the valence-band top, the study from r²SCAN's energies, in the same gap, has (0/−1) shallow, about 0.05 eV from the valence-band top by a hydrogen-like model.", "At a charge of −1, it has 4 Se at 2.53 Å, where Ga had 4 Se at 2.44 Å. At a charge of 0, with one unpaired electron and 38% of the atoms' spin on four Cu and three Se, it has 4 Se at 2.54 Å, where Ga had 4 Se at 2.44 Å.", "At a charge of 0 a carrier has a wide orbital, which in so small a cell gains up to 0.12 eV too much by exchange with itself, so it may be bound that much less."], "on_the_method": {"known_error": "Only two deep acceptors' levels were checked, which were 0.06 and 0.13 eV deeper than measured."}}, "run_times": {"this_property": ["Our DFT code, r²SCAN single point (8 atoms, 4×4×4 k-mesh): 13 s on 4 vCPUs (Intel Xeon).", "Our DFT code, HSE06 single point with band energies (8 atoms, 75 k-points, bands at 1 k-point): 63 s on 16 vCPUs (Intel Xeon).", "Our DFT code, r²SCAN single point with band energies (8 atoms, 5×5×5 k-mesh, bands at 4 k-points): 13 s on 4 vCPUs (Intel Xeon).", "Our DFT code, r²SCAN DFPT Γ-point phonons, permittivity and Born charges with their ground state (8 atoms, 200 k-points, further k-points of its own for the field's response): 2.5 min on 16 vCPUs (AMD EPYC).", "pydefect, finite-size charge corrections, 9 runs: 2 s each on 4 vCPUs, summing to 18 s.", "Its runs, timed or not, include those on the perfect crystal, and the semilocal search for the defect's structures."]}}